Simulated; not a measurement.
{"formula": "Pd5In", "space_group": "P-62m", "property": "orbital make-up of the electronic states", "method": {"name": "r²SCAN, with Löwdin's projections of the states", "program": "our DFT code", "known_error": "In our tests on 61 crystals, our DFT code and VASP agreed within 0.05 eV on a centre and 1 point on a share nine times in ten, but another choice of orbitals often changes a share by 10 to 60% of itself, and typically moves a centre by 0.1 eV, or by 0.3 for an early metal's d and 0.7 for a metal's p."}, "notes": ["Our DFT code projects the states on free atoms' orbitals, made orthogonal by Löwdin's method, and our own script averages over energy, so counts and shares are approximate.", "A shell's centre is the mean energy of the middle 80% of its filled states, over all its element's atoms, and its marks are the means around their 10% and 90% points. Its count includes its share of the bonds, so a formally empty shell has one too.", "Energies are from the Fermi level, and states are counted down to −12 eV, or −17 for In 5s and In 5p. A shell may have gaps between its marks, so its centre is a mean and needn't be a level. Weight in a distant band can pull a mark far out, and the centre too.", "Densities of states are of both spins, and are converged to about 5%, except beside narrow peaks and in dips. Those at the Fermi level are averaged over about 0.1 eV, so beside a steep edge they take in its tail.", "The rest of the states lies in shells that aren't named, such as most elements' outer s, or in no orbital, as between the atoms. Most metals' empty p shells aren't projected on, so their neighbours' counts and shares take in part of that weight.", "These states are calculated without spin–orbit coupling, which would split In 5p."], "caution": "The crystal's structure or ground state is in some doubt; see the notes after the results.", "structure": {"cell": {"a": 4.842, "c": 4.616}, "sites": [["Pd", "2c", "1/3", "2/3", 0], ["Pd", "3g", 0.3377, 0, 0.5], ["In", "1a", 0, 0, 0]], "relaxed_in": "r²SCAN", "starting_structure": "a calculated one, made by putting other elements into a structure from the Materials Project or the Crystallography Open Database and relaxing it with the learned potential PET-OMat"}, "values": {"filled_shells": {"Pd 4d": {"electrons_per_atom": 9.3, "centre_eV": -2.4, "lower_mark_eV": -4.3, "upper_mark_eV": -0.5}, "In 5s": {"electrons_per_atom": 1.1, "centre_eV": -6.32, "lower_mark_eV": -7.6, "upper_mark_eV": -1.8}, "In 5p": {"electrons_per_atom": 1.9, "centre_eV": -3.59, "lower_mark_eV": -5.1, "upper_mark_eV": -1.1}}, "states_at_the_fermi_level_per_eV_per_atom": 0.68, "mean_states_per_eV_per_atom_in_ranges_from_the_fermi_level": {"−1.5 to 0 eV": 1.69, "−0.3 to 0 eV": 1.21, "0 to 0.3 eV": 0.4, "0 to 1.5 eV": 0.35}, "shares_at_the_fermi_level_percent": {"Pd 4d": 85, "In 5p": 5, "In 5s": 2, "the rest": 9}, "states_at_the_fermi_level_per_eV_per_atom_of_its_element": {"Pd 4d": 0.69, "In 5s": 0.074, "In 5p": 0.18}}, "ground_state": {"method": "r²SCAN", "program": "our DFT code", "energy_above_hull_meV_per_atom": 12, "magnetic_order": "none"}, "notes_on_the_results": {"notes": ["Within 1.5 eV of the Fermi level the density of states, per eV and atom and averaged over about 0.1 eV, is highest (2.18) at −0.80 eV. Within 1.5 eV of the Fermi level it is lowest (0.29) at the upper end of that range.", "The remaining notes are on the crystal's structure and ground state.", "Another structure of this formula, one from Alexandria in space group Cmmm, lies 9 meV per atom below the crystal."]}, "run_times": {"this_property": ["Our DFT code, r²SCAN single point with density of states (6 atoms, 648 k-points, 3,584-point k-mesh for the density of states): 36 s on 4 vCPUs (AMD EPYC)."]}}